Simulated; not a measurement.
{"material": "amorphous SiO₂/largely crystalline HfO₂ with an oxide layer of 75% Ti and 25% Ge", "family": "dipole layers between amorphous silica and largely crystalline hafnia", "design": {"dopant": "Ti", "codopant": "Ge", "share": 25}, "added_cations_1e14_per_cm2": {"Ge": 1.81, "Ti": 5.44}, "method": "Learned potentials made this structure. NEP89 quenched the two films, and PET-MAD relaxed them, and then, with every mass set to 25 u, melted the middle of the stack at 5000 K, held it at 3200 K for 4.5 ps, cooled it to 1400 K in 9 ps and then to 100 K, and relaxed it. r²SCAN at 500 eV (PAW, Γ point, dipole correction) then relaxed it for up to 12 steps, towards 0.12 eV/Å. Atoms tagged 0 stayed where the potentials put them, and those tagged 2 moved as one body. The undoped stacks' and crystalline oxides' values were calculated beforehand in the DFT code, with the same PAW files. A threshold shift is the vacuum step of a blank, which is the same stack with a layer of HfO₂, less this stack's.", "check_against_measurements": "This method missed its check: for six elements, differences between mean shifts were 0.32 V off, where 0.25 was allowed and predicting no change gives 0.44. That supports a large change's direction, and not its size. The other quantities are unchecked. No measured shift was compared for Ge. Measured with Ti alone, in other stacks: about +0.25 V for 1 nm of its oxide (Maeng et al., Applied Physics Letters 96, 082905, 2010).", "limits": "There is no silicon channel, gate metal or fixed charge, and the layer was put at the interface by hand. The potentials have no explicit long-range electrostatics. PET-MAD's energies favour large dipoles more than r²SCAN's do, so it probably exaggerates differences between layers. The slab's free faces can set its gap. The melt's height is fixed by an assumed volume for each oxide, which the added thickness mostly repeats.", "note": "This is one small glass. Its step scatters from glass to glass by 0.6 to 1.2 V, depending on the layer, so only the mean of many is a prediction. A state's shares are as the DFT code divides it among the atoms, and another division would give other shares.", "zero_of_the_shifts": "The blank only adds HfO₂ to HfO₂, which should shift nothing, yet its vacuum step lies 0.26 ± 0.05 V from that of the stack with no layer, for an unknown cause. So the zero of these shifts is unsure by about that much, and those from the blank were mostly more negative than the measured ones. This layer's mean shift is negative from the blank and positive from the stack with no layer, so the calculation doesn't show which way it moves a threshold.", "threshold_shift_of_all_cells_V": {"mean": -0.078, "standard_error": 0.054, "cells": 124, "mean_from_the_stack_with_no_layer": 0.187}, "r2SCAN": {"vacuum_step_hafnia_less_silica_eV": -1.443, "slab_gap_eV": 3.5, "highest_filled_state_shares": {"O": 0.95, "Si": 0.0, "Hf": 0.04, "Ti": 0.0, "Ge": 0.0}, "lowest_empty_state_shares": {"O": 0.19, "Si": 0.01, "Hf": 0.02, "Ti": 0.79, "Ge": 0.0}, "threshold_shift_V": -0.379, "largest_force_left_eV_per_angstrom": 0.092, "dopants": {"Ge": {"effective_coordination_number": 3.98, "oxygen_bond_angstrom": 1.753, "share_of_its_oxygens_on_Si": 0.38, "share_of_its_oxygens_on_Hf": 0.62}, "Ti": {"effective_coordination_number": 4.15, "oxygen_bond_angstrom": 1.854, "share_of_its_oxygens_on_Si": 0.19, "share_of_its_oxygens_on_Hf": 0.71}}, "Si_O_Si_bridges": 44, "oxygens_on_one_Si": 8, "O_O_bonds": 0}, "structure_from_the_learned_potentials": {"cell_angstrom": [10.5, 10.5, 29.0], "elements": "O O Si O O O O O O Si Si Si Si O O Si O Si O O O Si Si O O Si O O Si O O O O Si O Si Si O O Si O O O O O O O O Si O O O Si O O O O Si Si Si Si O Si Si O O O O O Si O O Hf O O Hf O Hf Hf O O O Hf Hf O O Hf O Hf O Hf O O O Hf O Hf O O O O O Hf O O O O O O O O O O O O O O O O Hf O O Hf Hf O O O Hf O O Hf Hf O O O Hf O O Hf Hf O Hf Hf Hf O O O O Ti O Ti Ti O O Ti Ti O Ti O Ge O Ge O O O O O O", "tags": "110010010100100011101110111010101001111001101001011001010110000100111010212121212121211122222212111112212222111211112111111211222211222212212122111111111111111111111111", "positions_angstrom": [[0.721, 4.67, 11.834], [4.326, 8.298, 10.019], [0.344, 5.976, 6.298], [9.718, 9.804, 5.486], [4.709, 1.992, 10.565], [4.152, 6.838, 7.985], [7.251, 0.693, 5.371], [8.713, 4.043, 11.508], [0.529, 8.757, 7.605], [7.137, 10.5, 11.412], [0.458, 9.596, 8.977], [3.5, 6.407, 6.558], [5.257, 5.352, 12.13], [6.832, 5.11, 6.848], [0.654, 3.058, 8.029], [5.507, 4.121, 6.716], [7.002, 10.381, 9.817], [9.702, 8.919, 11.523], [8.029, 5.6, 9.273], [6.113, 8.684, 7.99], [1.418, 2.532, 10.556], [5.22, 3.375, 9.865], [7.608, 4.775, 10.601], [4.323, 5.068, 6.101], [0.434, 9.899, 12.135], [1.969, 9.838, 11.522], [5.257, 4.675, 13.602], [5.189, 3.599, 8.224], [0.438, 2.096, 9.32], [5.562, 2.706, 5.844], [6.759, 5.702, 11.595], [8.28, 10.356, 7.574], [5.606, 10.433, 11.96], [6.818, 10.139, 8.257], [4.544, 0.043, 5.454], [1.014, 3.111, 12.062], [4.591, 1.311, 14.975], [8.198, 9.378, 11.95], [9.709, 9.157, 9.901], [5.759, 1.071, 6.008], [3.595, 9.379, 7.605], [2.231, 6.658, 10.87], [6.81, 3.456, 10.097], [9.48, 6.137, 7.228], [2.887, 0.638, 11.731], [8.721, 3.647, 7.578], [3.735, 7.748, 5.596], [1.76, 9.405, 9.964], [0.486, 8.895, 5.971], [9.437, 2.075, 9.942], [10.067, 7.363, 11.821], [1.92, 6.02, 6.776], [4.563, 8.34, 8.409], [5.959, 1.953, 15.58], [1.916, 9.595, 5.526], [4.576, 4.515, 10.865], [0.292, 7.362, 5.402], [3.524, 7.584, 11.255], [4.441, 1.091, 11.914], [8.717, 0.44, 6.102], [3.476, 9.358, 5.976], [0.119, 4.393, 5.819], [10.071, 3.192, 6.813], [8.927, 2.436, 11.443], [9.642, 1.796, 6.101], [0.574, 0.648, 8.601], [2.863, 8.701, 12.226], [10.176, 2.249, 12.47], [4.501, 1.743, 13.405], [8.234, 5.179, 7.715], [7.728, 1.452, 11.862], [5.866, 0.78, 7.604], [6.662, 5.931, 22.103], [6.741, 3.137, 19.276], [4.914, 7.044, 21.812], [6.271, 7.709, 17.395], [6.661, 4.558, 23.575], [5.093, 4.542, 19.252], [1.415, 3.267, 23.203], [10.072, 6.96, 16.214], [3.164, 4.558, 23.574], [6.7, 0.379, 20.098], [8.414, 8.517, 23.198], [3.14, 1.658, 18.077], [1.416, 9.772, 21.616], [3.391, 8.536, 19.9], [8.353, 4.32, 19.574], [10.162, 5.623, 19.997], [3.162, 5.931, 22.1], [3.163, 9.808, 23.575], [10.163, 0.684, 22.099], [10.163, 4.56, 23.575], [3.164, 2.117, 23.629], [6.664, 7.367, 23.628], [1.445, 9.539, 19.507], [1.415, 4.522, 21.619], [1.509, 6.129, 15.658], [8.114, 0.644, 18.014], [1.067, 5.366, 17.804], [3.084, 0.567, 19.919], [6.701, 5.609, 19.984], [8.412, 4.522, 21.62], [8.414, 3.267, 23.202], [10.364, 0.443, 19.537], [10.164, 2.119, 23.627], [3.162, 7.366, 23.625], [4.914, 1.796, 21.812], [10.164, 7.37, 23.626], [4.466, 10.213, 15.214], [10.132, 8.479, 19.74], [4.692, 6.386, 18.305], [8.412, 9.772, 21.615], [5.704, 6.346, 15.951], [2.283, 10.279, 17.659], [0.35, 1.716, 15.666], [10.086, 10.026, 16.71], [8.413, 7.046, 21.811], [2.943, 5.691, 19.956], [6.524, 8.53, 19.326], [6.675, 2.082, 17.472], [9.507, 9.284, 14.393], [8.642, 2.914, 16.99], [10.034, 1.525, 17.73], [6.663, 0.681, 22.102], [1.408, 6.548, 13.764], [5.07, 1.034, 18.116], [10.163, 9.81, 23.568], [1.414, 8.517, 23.199], [4.913, 9.769, 21.618], [1.415, 1.798, 21.812], [8.312, 9.634, 19.443], [1.315, 4.149, 19.336], [4.914, 4.52, 21.617], [6.664, 2.117, 23.628], [6.664, 9.808, 23.574], [4.914, 8.515, 23.201], [9.96, 3.102, 19.344], [8.413, 1.798, 21.811], [3.163, 0.681, 22.103], [10.149, 6.907, 18.408], [1.413, 7.047, 21.81], [5.01, 9.9, 19.478], [10.162, 5.932, 22.103], [4.914, 3.266, 23.201], [3.363, 3.339, 19.219], [5.54, 3.947, 17.254], [1.939, 2.913, 13.39], [2.746, 4.534, 15.612], [8.968, 8.566, 15.978], [8.465, 8.125, 17.926], [1.744, 3.097, 15.191], [3.196, 9.305, 16.198], [7.642, 4.683, 15.203], [0.191, 4.353, 15.368], [9.058, 4.579, 16.227], [5.772, 4.727, 15.415], [3.291, 1.93, 15.883], [0.263, 10.47, 14.979], [1.606, 7.734, 18.416], [3.205, 7.098, 18.922], [1.349, 2.574, 17.88], [0.999, 6.355, 12.102], [7.201, 8.562, 15.832], [2.876, 7.543, 16.107], [4.515, 6.771, 12.211], [1.847, 9.77, 14.959], [8.635, 5.433, 17.873], [4.714, 8.945, 17.564]]}, "structure_after_r2SCAN": {"cell_angstrom": [10.5, 10.5, 29.0], "elements": "O O Si O O O O O O Si Si Si Si O O Si O Si O O O Si Si O O Si O O Si O O O O Si O Si Si O O Si O O O O O O O O Si O O O Si O O O O Si Si Si Si O Si Si O O O O O Si O O Hf O O Hf O Hf Hf O O O Hf Hf O O Hf O Hf O Hf O O O Hf O Hf O O O O O Hf O O O O O O O O O O O O O O O O Hf O O Hf Hf O O O Hf O O Hf Hf O O O Hf O O Hf Hf O Hf Hf Hf O O O O Ti O Ti Ti O O Ti Ti O Ti O Ge O Ge O O O O O O", "tags": "110010010100100011101110111010101001111001101001011001010110000100111010212121212121211122222212111112212222111211112111111211222211222212212122111111111111111111111111", "positions_angstrom": [[0.64, 4.675, 11.531], [4.354, 8.336, 10.012], [0.344, 5.976, 6.298], [9.718, 9.804, 5.486], [4.702, 1.871, 10.353], [4.152, 6.838, 7.985], [7.251, 0.693, 5.371], [8.628, 4.009, 11.607], [0.529, 8.757, 7.605], [7.155, 10.475, 11.396], [0.458, 9.596, 8.977], [3.5, 6.407, 6.558], [5.193, 5.313, 12.009], [6.832, 5.11, 6.848], [0.654, 3.058, 8.029], [5.507, 4.121, 6.716], [7.03, 10.424, 9.802], [9.689, 8.926, 11.473], [8.065, 5.541, 9.289], [6.113, 8.684, 7.99], [1.493, 2.486, 10.492], [5.219, 3.308, 9.816], [7.59, 4.724, 10.604], [4.323, 5.068, 6.101], [0.438, 9.941, 12.014], [1.985, 9.831, 11.461], [5.235, 4.643, 13.472], [5.189, 3.599, 8.224], [0.452, 2.09, 9.303], [5.562, 2.706, 5.844], [6.682, 5.702, 11.49], [8.28, 10.356, 7.574], [5.618, 10.415, 11.912], [6.818, 10.139, 8.257], [4.544, 0.043, 5.454], [1.075, 3.174, 11.927], [4.782, 1.561, 14.661], [8.163, 9.295, 11.887], [9.691, 9.165, 9.858], [5.759, 1.071, 6.008], [3.595, 9.379, 7.605], [2.211, 6.691, 10.619], [6.8, 3.4, 10.108], [9.48, 6.137, 7.228], [2.921, 0.606, 11.706], [8.721, 3.647, 7.578], [3.735, 7.748, 5.596], [1.784, 9.397, 9.91], [0.486, 8.895, 5.971], [9.471, 2.127, 9.97], [10.056, 7.37, 11.738], [1.92, 6.02, 6.776], [4.563, 8.34, 8.409], [6.159, 2.199, 15.245], [1.916, 9.595, 5.526], [4.519, 4.408, 10.809], [0.292, 7.362, 5.402], [3.481, 7.573, 11.157], [4.471, 1.076, 11.757], [8.717, 0.44, 6.102], [3.476, 9.358, 5.976], [0.119, 4.393, 5.819], [10.071, 3.192, 6.813], [8.964, 2.428, 11.485], [9.642, 1.796, 6.101], [0.574, 0.648, 8.601], [2.818, 8.654, 12.16], [10.278, 2.29, 12.457], [4.63, 1.962, 13.101], [8.234, 5.179, 7.715], [7.822, 1.379, 11.905], [5.866, 0.78, 7.604], [6.848, 6.199, 21.644], [6.918, 3.377, 18.914], [5.1, 7.313, 21.353], [6.435, 7.931, 16.98], [6.847, 4.826, 23.116], [5.267, 4.798, 18.871], [1.601, 3.536, 22.744], [10.288, 7.279, 15.806], [3.35, 4.826, 23.115], [6.873, 0.639, 19.629], [8.6, 8.786, 22.74], [3.315, 1.919, 17.705], [1.602, 10.041, 21.157], [3.55, 8.772, 19.498], [8.547, 4.56, 19.114], [10.323, 5.888, 19.552], [3.348, 6.199, 21.641], [3.349, 10.076, 23.116], [10.35, 0.953, 21.64], [10.349, 4.829, 23.117], [3.35, 2.386, 23.171], [6.85, 7.635, 23.169], [1.627, 9.784, 19.064], [1.601, 4.79, 21.16], [1.701, 6.371, 15.343], [8.319, 0.846, 17.585], [1.239, 5.638, 17.403], [3.261, 0.813, 19.493], [6.906, 5.876, 19.514], [8.598, 4.791, 21.161], [8.6, 3.535, 22.744], [10.566, 0.714, 19.148], [10.35, 2.387, 23.168], [3.349, 7.635, 23.166], [5.1, 2.064, 21.353], [10.35, 7.638, 23.168], [4.659, 10.456, 14.852], [10.319, 8.74, 19.289], [4.861, 6.605, 17.872], [8.598, 10.04, 21.156], [5.995, 6.514, 15.578], [2.438, 10.55, 17.248], [0.468, 1.96, 15.349], [10.282, 10.25, 16.327], [8.599, 7.315, 21.352], [3.115, 5.967, 19.511], [6.687, 8.773, 18.912], [6.858, 2.266, 17.162], [9.559, 9.599, 14.052], [8.791, 3.148, 16.684], [10.229, 1.771, 17.356], [6.849, 0.95, 21.643], [1.548, 6.53, 13.434], [5.221, 1.238, 17.691], [10.349, 10.079, 23.11], [1.601, 8.786, 22.74], [5.099, 10.037, 21.159], [1.601, 2.067, 21.353], [8.475, 9.856, 19.012], [1.508, 4.42, 18.923], [5.1, 4.788, 21.158], [6.85, 2.385, 23.169], [6.85, 10.076, 23.115], [5.1, 8.783, 22.742], [10.178, 3.357, 18.945], [8.599, 2.066, 21.352], [3.349, 0.95, 21.644], [10.324, 7.17, 17.97], [1.599, 7.315, 21.351], [5.175, 10.122, 19.044], [10.349, 6.201, 21.644], [5.1, 3.534, 22.742], [3.538, 3.589, 18.849], [5.713, 4.138, 16.918], [2.095, 3.138, 13.176], [2.907, 4.763, 15.388], [9.112, 8.83, 15.605], [8.608, 8.333, 17.531], [1.916, 3.335, 14.985], [3.342, 9.571, 15.779], [7.831, 4.783, 14.744], [0.366, 4.568, 15.056], [9.21, 4.748, 15.816], [5.998, 4.853, 15.132], [3.498, 2.165, 15.567], [0.377, 10.764, 14.582], [1.796, 7.997, 17.943], [3.395, 7.369, 18.463], [1.551, 2.88, 17.419], [0.984, 6.34, 11.831], [7.331, 8.845, 15.461], [3.07, 7.809, 15.615], [4.404, 6.695, 12.112], [1.988, 10.106, 14.562], [8.822, 5.68, 17.411], [4.833, 9.133, 17.173]]}, "run_times": ["melt and quench of 2 cells with the learned potential PET-MAD, 64 runs (168 atoms): 2,078 to 5,121 s each on 4 vCPUs (AMD EPYC, Intel Xeon).", "r²SCAN relaxation, 128 runs (168 atoms): 101 to 669 s each on 16 vCPUs (AMD EPYC, Intel Xeon).", "HSE06 single point, 4 runs (168 atoms): 376 to 597 s each on 16 vCPUs (AMD EPYC)."]}